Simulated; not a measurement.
{"formula": "Sn3AsSCl", "space_group": "P2_1/m", "property": "Bader charges", "method": {"name": "r²SCAN+rVV10, with Bader's analysis of the density", "program": "our DFT code", "known_error": "In our tests on over 100 crystals, our DFT code's and VASP's mean charges of an element differed by 0.01 e in the median, and by about 0.3 e at most, in perchlorates, where our DFT code's match a calculation with all the electrons."}, "notes": ["Sites are numbered by element in the order of the structure's list, and are given only where an element's atoms differ by 0.05 e or more.", "A Bader charge is not an oxidation state: in a salt it's usually smaller, and in an alloy it also counts how the atoms share the space.", "Our own script averages the atoms' charges, and gives any maximum of the density on a bond between two like atoms of a non-metal or metalloid to those atoms.", "Electrons between the atoms, as in an electride, count as an atom's unless the density has a maximum there.", "The values leave out spin–orbit coupling."], "caution": "The crystal's structure or ground state is in some doubt; see the notes after the results.", "structure": {"cell": {"a": 8.516, "b": 4.156, "c": 8.958, "beta": 97.77}, "sites": [["Sn", "2e", 0.0175, 0.25, 0.3664], ["Sn", "2e", 0.2177, 0.25, 0.0107], ["Sn", "2e", 0.5645, 0.25, 0.6964], ["As", "2e", 0.9374, 0.25, 0.8273], ["S", "2e", 0.333, 0.25, 0.4563], ["Cl", "2e", 0.6865, 0.25, 0.1893]], "relaxed_in": "r²SCAN+rVV10", "starting_structure": "a calculated one from the Alexandria database"}, "values": {"mean_charges_e": {"Sn": 0.88, "As": -0.91, "S": -1.02, "Cl": -0.72}, "charges_of_unlike_sites_e": {"Sn1": 0.76, "Sn2": 0.84, "Sn3": 1.05}, "mean_basin_volumes_Å3": {"Sn": 24.6, "As": 26.9, "S": 27.5, "Cl": 28.8}}, "ground_state": {"method": "r²SCAN+rVV10", "program": "our DFT code", "energy_above_hull_meV_per_atom": 58, "magnetic_order": "none"}, "notes_on_the_results": {"notes": ["The remaining notes are on the crystal's structure and ground state.", "The ground state's bands, in r²SCAN+rVV10, touch or overlap only slightly, and that functional can close a real gap."]}, "run_times": {"this_property": ["Our DFT code, r²SCAN+rVV10 single point with Bader charges (12 atoms, 140 k-points): 13 s on 16 vCPUs (Intel Xeon)."]}}